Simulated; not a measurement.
{"formula": "NaGaGe2O6", "space_group": "C2/c", "property": "spin–orbit splittings at the band edges", "method": {"name": "r²SCAN with spin–orbit coupling", "program": "dft", "known_error": "In our tests on 11 semiconductors with no atom heavier than tellurium, r²SCAN's split-off energies were typically 5% under the measured ones (in Carrier and Wei, arXiv:cond-mat/0403409), while its gaps are usually too narrow, and its spin splittings have had only one test against measurement (Sakano et al., arXiv:1205.3005)."}, "notes": ["The bands, and so the gap, were made self-consistent with spin–orbit coupling, with no atom moved.", "The crystal has an inversion, which with time reversal keeps every level twofold, so no band's spins are split.", "Coordinates of k are in the reciprocal axes of the conventional cell.", "The remaining notes are on the crystal's structure and ground state.", "The gap in r²SCAN is typically 20 to 30% too narrow, by our tests."], "structure": {"cell": {"a": 9.92, "b": 8.81, "c": 5.465, "beta": 107.34}, "sites": [["Na", "4e", 0, 0.1959, 0.25], ["Ga", "4e", 0, 0.593, 0.25], ["Ge", "8f", 0.2116, 0.0962, 0.7734], ["O", "8f", 0.1034, 0.4188, 0.1269], ["O", "8f", 0.1374, 0.0132, 0.9946], ["O", "8f", 0.142, 0.2749, 0.692]], "relaxed_in": "r²SCAN", "starting_structure": "a measured one from the Crystallography Open Database"}, "values": {"r²SCAN_gap_without_the_coupling_eV": 3.66, "r²SCAN_gap_with_the_coupling_eV": 3.66, "valence_top_at": "zone-boundary point k = (1, 0, 0)", "conduction_bottom_at": "Γ", "valence_spin_splitting_meV": 0, "valence_spin_splitting_coefficient_α_eV_Å": 0, "conduction_spin_splitting_meV": 0, "conduction_spin_splitting_coefficient_α_eV_Å": 0}, "ground_state": {"method": "r²SCAN", "program": "dft", "energy_above_hull_meV_per_atom": 0, "magnetic_order": "none"}, "notes_on_the_results": {"notes": ["Without the coupling, neither edge is a threefold level that lies clear of the other bands, so no split-off energy is given."]}, "run_times": {"this_property": ["r²SCAN+SOC single point with band energies (20 atoms, 45 k-points, with a search for the band edges over many further k-points): 14 s on 16 vCPUs (AMD EPYC)."]}}